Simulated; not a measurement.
{"formula": "PbC4NH5S2", "space_group": "P-1", "property": "large polarons", "method": {"name": "r²SCAN, by Fröhlich's model and Feynman's solution of it, from the band masses, the Born charges and the vibrations at Γ", "program": "dft", "known_error": "In our tests on six simple semiconductors and halides, the electrons' coupling lay within 20% of the value that follows from measurements in five (listed by Devreese, arXiv:cond-mat/0004497) and was half of it in CuCl (whose measured phonon we took from memory), and holes, edges of d or f bands and compounds of Pb, Bi or Po weren't tested."}, "notes": ["Spin–orbit coupling is left out. Where an edge is made of the levels of Pb, other than s levels, it can change that carrier's mass severalfold, and the other values change with the mass.", "Masses are in electron masses, at the polar phonons' energy from each band edge, and α is the Fröhlich coupling. The model leaves out short-range forces, which can trap a carrier whatever its α.", "Here k is in the reciprocal vectors of the cell that is given.", "The remaining notes are on the crystal's structure and ground state.", "The gap in r²SCAN is typically 20 to 30% too narrow, by our tests.", "With spin–orbit coupling a gap in r²SCAN is usually too narrow, so it needn't be nearer the real one than the gap without."], "caution": "The crystal's structure or ground state is in some doubt; see the notes after the results.", "structure": {"cell": {"a": 7.124, "b": 7.154, "c": 8.421, "alpha": 85.14, "beta": 65.92, "gamma": 61.74}, "sites": [["N", "2i", 0.1022, -0.1463, 0.2782], ["H", "2i", -0.0009, -0.0292, 0.2272], ["H", "2i", 0.0979, 0.7627, 0.5215], ["H", "2i", 0.1808, 0.0696, 0.4775], ["H", "2i", 0.2617, 0.8484, 0.2251], ["H", "2i", 0.4815, 0.1805, 0.4403], ["Pb", "2i", 0.1791, 0.4907, 0.1357], ["C", "2i", 0.0004, 0.0974, 0.5303], ["C", "2i", 0.4073, 0.4009, 0.6423], ["C", "2i", 0.4182, 0.5849, 0.6752], ["C", "2i", 0.4871, 0.3228, 0.4675], ["S", "2i", 0.3089, 0.2586, 0.8086], ["S", "2i", 0.313, 0.7141, 0.8857]], "relaxed_in": "r²SCAN", "starting_structure": "a measured one from the Crystallography Open Database"}, "values": {"electron_frohlich_coupling": 3.58, "electron_polaron_binding_meV": 75, "electron_polaron_mass_m_e": 3.9, "hole_frohlich_coupling": 2.69, "hole_polaron_binding_meV": 55, "hole_polaron_mass_m_e": 1.6, "mean_longitudinal_polar_phonon_meV": 20}, "ground_state": {"method": "r²SCAN", "program": "dft", "energy_above_hull_meV_per_atom": 148, "magnetic_order": "none"}, "notes_on_the_results": {"notes": ["ε∞ is 4.53 and ε₀ is 9.08, and 1/ε∞ − 1/ε₀, as a mean over directions, is 0.103. The longitudinal polar modes that screen most lie between 11 and 32 meV. One mean stands for them only roughly.", "Electrons, at Γ: the conductivity mass is 1.2, and α uses ⟨√m⟩² = 1.7. Summed over the polar modes, α is 3.58, and with a mean phonon of 20 meV the length √(ħ/2mω) is 10.6 Å. The polaron is bound by 75.3 meV, and its mass is 3.9. With the band's anisotropy, the coupling adds to the polaron's mass, to first order, as α = 5.25 would in a round band. By direction and band, the masses run from about 0.48 to 6.2 or more, so one mass stands for them only roughly.", "Holes, at a point near k = (0.33, 0.19, −0.3): the conductivity mass is 0.83, and α uses ⟨√m⟩² = 0.94. Summed over the polar modes, α is 2.69, and with a mean phonon of 20 meV the length √(ħ/2mω) is 14.3 Å. The polaron is bound by 55.2 meV, and its mass is 1.6. With the band's anisotropy, the coupling adds to the polaron's mass, to first order, as α = 3.26 would in a round band. By direction and band, the masses run from about 0.46 to 3.3 or more, so one mass stands for them only roughly.", "Each band within 0.12 eV of an edge is calculated out to 0.4 Å⁻¹ from it, and interpolated smoothly between the calculated directions. The conductivity mass is from the carriers' mean squared speed in those bands, by Boltzmann's weights. Their kT is set to two fifths of the phonons' energy, so that a parabolic band's current would be carried at that energy.", "For the coupling and the range of masses, a band is taken as a parabola in each direction, which understates α and the polaron's mass where it flattens further out. Where it doesn't reach the phonons' energy, the parabola is fitted where it comes nearest to that, and is rough. In the coupling, a split-off band counts by its Boltzmann factor at 300 K, or is left out if it's over 0.04 eV away and flat in some direction. A polaron's mass is the conductivity mass times the factor that Feynman's whole solution gives for the ellipsoid that best fits its band.", "The remaining notes are on the crystal's structure and ground state.", "The crystal's relaxation moved far from the starting structure.", "Its cell's c ends 7% longer than in the measured structure from which it began, which is beyond the usual error."]}, "run_times": {"this_property": ["r²SCAN DFPT Γ-point phonons, permittivity and Born charges with their ground state (26 atoms, 48 k-points, further k-points of its own for the field's response): 1.9 min on 16 vCPUs (Intel Xeon).", "r²SCAN DFPT Γ-point phonons with their ground state (26 atoms, 180 k-points): 3.5 min on 16 vCPUs (Intel Xeon).", "r²SCAN single point with band energies, 3 runs (26 atoms, 40 k-points): from 12 s (bands at 1 k-point) to 35 s (bands at 393 k-points) on 16 vCPUs (Intel Xeon), summing to 75 s.", "Together these used 1.8 vCPU-hours."]}}